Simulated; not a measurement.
{"subject": "Segregation of Ag in place of Al to the coincidence interface of Al-terminated θ-CuAl2(001) with two sheets of graphene", "series": ["Guests in place of Al at the coincidence interface of Al-terminated θ-CuAl2(001) with two sheets of graphene, in which the guest changes", "Ag in place of Al at the interfaces of CuAl2 (θ phase), in which the other material or the faces that meet changes"], "method": "Plane-wave PAW r²SCAN+rVV10, at a cutoff of 450 eV, with no spin–orbit coupling, zero-point energy or entropy. The periodic cell has 170 sites and one guest for every 1.08 nm² of the interface, 8.5 Å from its images. Its size is fixed, and its second interface, whose atoms are held, is 13.3 Å away across the CuAl2. The learned potential PET-MAD proposed forms at the interface from 92 starts. r²SCAN+rVV10 relaxed 8 of those forms, mostly the likeliest to be lowest. The perfect crystal, in a cell of 96 sites, was searched likewise. Throughout, the perfect crystal included, the guest replaces one Al atom. It may prefer another sort of site, which isn't compared here. A guest beside a vacancy wasn't tried, and a large one may lie lower there. Nor was it tried on the sites of the C or inside that, where it may lie lower. Relaxations ran to 0.015 eV/Å, looser than the program's default, on 5 k-points with a Gaussian smearing of 0.25 eV. Each energy is a single point on 27 k-points, at a smearing of 0.15 eV, with a search for lower electronic states, extrapolated to no smearing. In those the program solves a few k-points and interpolates to the rest, which isn't its default, and the search's trials take a coarser mesh. The other cells' meshes are about as dense. The other methods are such single points on r²SCAN+rVV10's lowest structures, scaled to their own volume of CuAl2: rev-vdW-DF2 (390 eV, lengths × 1.0121) and RPBE+D4 (390 eV, lengths × 0.9952). Neighbours are an element's atoms up to 1.25 times as far as its nearest. A segregation energy is a form's energy less that of the guest's lowest form in the perfect crystal, so a negative one means that the interface binds it. Whether the guest would dissolve or precipitate isn't tested.", "known_errors": "In our tests on 6 cases at interfaces, twice the area moved the lowest segregation energy by 0.04 eV on average (8% of the mean size, and at most 0.11 eV), and the change in the work of separation by 0.07 eV on average (8% of the mean size, and at most 0.18 eV). Harder searches on other potentials found a form over 0.05 eV lower, in the bulk or at the interface, in none of 20 random cases, and on the faces in 4 of 20. None of those tests had a compound wire or SiO2. ", "lab_check": "Too few measurements could be compared to pass or fail our segregation energies at interfaces. Against the only one, a loosely measured enthalpy at Al's interface with Al₂O₃, r²SCAN bound the guest too weakly, by 57% of the measured size.", "clean_interface": {"method": "r²SCAN+rVV10", "surface_cells_of_wire_and_partner": [3, 20], "angle_between_their_shortest_lattice_vectors_deg": 15.0, "wire_strain_percent": 0, "partner_principal_strains_percent": [3.5, -0.4], "wire_thickness_A": 13.3, "partner_thickness_A": 6.5, "wire_atoms_in_a_full_layer": 18, "wire_atoms_added_at_the_interface": 0, "wires_outer_layers": [{"atoms": 12, "spacing_from_the_partners_first_layer_A": 3.49}, {"atoms": 6, "spacing_from_the_partners_first_layer_A": 4.45}], "pairs_across_the_interface": {"Al-C": {"shortest_A": 3.5}, "Cu-C": {"shortest_A": 4.48}}, "work_of_separation_J_m2": 0.35, "work_of_parting_one_layer_within_the_wire_J_m2": 2.4, "found_by": "learned potentials' searches over translations and the number of the wire's formula units, with the lowest forms relaxed in r²SCAN+rVV10. The orientation and termination were chosen, and the interface was kept sharp."}, "doubts": ["Some of these results are doubtful; see the notes after them."], "in_the_perfect_crystal": [{"form": "in place of Al", "r²SCAN+rVV10": {"site_without_the_guest": {"neighbours": "4 Cu at a mean 2.55 Å and 11 Al at a mean 3.04 Å", "Voronoi_volume_A3": 15.5}, "guest_to_neighbours_A": {"Cu": [2.66, 2.66, 2.66, 2.66], "Al": [2.66, 2.86, 2.86, 3.0, 3.0, 3.01, 3.01, 3.15, 3.16, 3.28, 3.28]}, "guest_Voronoi_volume_A3": 15.9, "largest_move_of_the_host_A": 0.08, "guest_Bader_charge_e": -0.61}}], "at_the_interface": [{"form": "in place of Al, 1.8 Å from the plane", "such_places_per_nm2": 0.93, "r²SCAN+rVV10": {"site_without_the_guest": {"neighbours": "2 Cu at a mean 2.46 Å and 8 Al at a mean 3.00 Å", "Voronoi_volume_A3": 20.3}, "guest_off_that_site_A": 0.51, "guest_to_neighbours_A": {"Cu": [2.62, 2.62], "Al": [2.65, 2.87, 2.88, 2.89, 3.21, 3.27], "C": [3.27, 3.4, 3.43, 3.64, 3.67, 3.75, 3.88]}, "guest_Voronoi_volume_A3": 20.6, "largest_move_of_the_host_A": 0.37, "guest_Bader_charge_e": -0.41, "segregation_energy_eV": -0.29}}, {"form": "in place of Al, 1.8 Å from the plane", "such_places_per_nm2": 0.93, "r²SCAN+rVV10": {"site_without_the_guest": {"neighbours": "2 Cu at a mean 2.46 Å and 8 Al at a mean 3.00 Å", "Voronoi_volume_A3": 20.2}, "guest_off_that_site_A": 0.51, "guest_to_neighbours_A": {"Cu": [2.62, 2.62], "Al": [2.64, 2.87, 2.91, 2.91, 3.2, 3.21], "C": [3.34, 3.42, 3.46, 3.58, 3.63, 3.67, 3.99, 4.14]}, "guest_Voronoi_volume_A3": 20.6, "largest_move_of_the_host_A": 0.37, "guest_Bader_charge_e": -0.41, "segregation_energy_eV": -0.28}}, {"form": "in place of Al, 1.7 Å from the plane", "such_places_per_nm2": 1.86, "r²SCAN+rVV10": {"site_without_the_guest": {"neighbours": "2 Cu at a mean 2.46 Å and 8 Al at a mean 3.00 Å", "Voronoi_volume_A3": 20.3}, "guest_off_that_site_A": 0.59, "guest_to_neighbours_A": {"Cu": [2.62, 2.63], "Al": [2.66, 2.83, 2.84, 2.85], "C": [3.15, 3.2, 3.59, 3.61, 3.66, 3.69]}, "guest_Voronoi_volume_A3": 20.8, "largest_move_of_the_host_A": 0.42, "guest_Bader_charge_e": -0.41, "segregation_energy_eV": -0.28}}, {"form": "in place of Al, 1.4 Å from the plane", "such_places_per_nm2": 1.86, "r²SCAN+rVV10": {"site_without_the_guest": {"neighbours": "2 Cu at a mean 2.46 Å and 8 Al at a mean 3.00 Å", "Voronoi_volume_A3": 20.2}, "guest_off_that_site_A": 0.64, "guest_to_neighbours_A": {"Cu": [2.61, 2.63], "Al": [2.67, 2.82, 2.83, 2.85], "C": [3.24, 3.33, 3.38, 3.56, 3.64, 3.72, 3.89]}, "guest_Voronoi_volume_A3": 20.7, "largest_move_of_the_host_A": 0.48, "guest_Bader_charge_e": -0.42, "segregation_energy_eV": -0.26}}, {"form": "in place of Al, 1.7 Å from the plane", "such_places_per_nm2": 1.86, "r²SCAN+rVV10": {"site_without_the_guest": {"neighbours": "2 Cu at a mean 2.46 Å and 8 Al at a mean 3.01 Å", "Voronoi_volume_A3": 20.4}, "guest_off_that_site_A": 0.54, "guest_to_neighbours_A": {"Cu": [2.61, 2.64], "Al": [2.66, 2.86, 2.87, 2.88, 3.18], "C": [3.15, 3.36, 3.43, 3.63, 3.83, 3.85]}, "guest_Voronoi_volume_A3": 20.7, "largest_move_of_the_host_A": 0.4, "guest_Bader_charge_e": -0.41, "segregation_energy_eV": -0.26}}, {"form": "in place of Al, 1.7 Å from the plane (the roomiest site)", "such_places_per_nm2": 1.86, "r²SCAN+rVV10": {"site_without_the_guest": {"neighbours": "2 Cu at a mean 2.46 Å and 8 Al at a mean 3.01 Å", "Voronoi_volume_A3": 20.4}, "guest_off_that_site_A": 0.54, "guest_to_neighbours_A": {"Cu": [2.61, 2.63], "Al": [2.66, 2.86, 2.86, 2.88, 3.2], "C": [3.19, 3.34, 3.43, 3.71, 3.72, 3.82, 3.94, 3.97]}, "guest_Voronoi_volume_A3": 20.7, "largest_move_of_the_host_A": 0.41, "guest_Bader_charge_e": -0.41, "segregation_energy_eV": -0.26}}, {"form": "in place of Al, 4.0 Å from the plane (the tightest site)", "such_places_per_nm2": 1.86, "r²SCAN+rVV10": {"site_without_the_guest": {"neighbours": "4 Cu at a mean 2.57 Å and 11 Al at a mean 3.00 Å", "Voronoi_volume_A3": 15.1}, "guest_to_neighbours_A": {"Al": [2.6, 2.78, 2.79, 2.93, 2.93, 2.94, 2.94, 3.13, 3.14], "Cu": [2.62, 2.62, 2.76, 2.76]}, "guest_Voronoi_volume_A3": 15.4, "largest_move_of_the_host_A": 0.2, "guest_Bader_charge_e": -0.8, "segregation_energy_eV": 0.02}}], "lowest_form": {"segregation_energy_eV": {"r²SCAN+rVV10": -0.29, "rev-vdW-DF2": -0.24, "RPBE+D4": -0.44}, "agreement": "The methods agree on the sign. In r²SCAN+rVV10, rev-vdW-DF2 and RPBE+D4 the interface binds the guest. They span 0.20 eV, or 45% of the largest."}, "cohesion": {"method": "The cell is parted between its two materials by 13 Å of vacuum, with a dipole correction, and relaxed. The change in the work of separation is the guest's energy on the faces less that in its lowest form at the interface (Rice and Wang's measure), so a positive one strengthens it and a negative one embrittles it. This is ideal brittle parting, with no plasticity, and it matters only as far as the guest gathers there. r²SCAN+rVV10 relaxed 2 of the potential's forms on the faces. The two materials stay joined at the cell's second interface.", "lab_check": "This sort missed its lab check, of the sign of a guest's effect on adhesion. With the guest in the lowest form that counted on either face, r²SCAN (in some cases r²SCAN+rVV10) had the right sign in 12 of 13 cases where it lowers a measured adhesion, and in 6 of 11 where it raises one (3 of 11 before we found values on oxides' faces unsound, and stopped counting them). With the guest kept on the wire's face those were 9 of 13 and 9 of 11. Most of the measurements are loose, and a bare face can be far more reactive than a real one.", "doubts": ["Some of these results are doubtful; see the notes after them."], "with_the_guest_on_the_face_of_the_wire": {"form": "in place of Al, 0.3 Å beyond the outermost plane of the face of CuAl2", "r²SCAN+rVV10": {"site_without_the_guest": {"neighbours": "2 Cu at a mean 2.46 Å and 8 Al at a mean 3.00 Å"}, "guest_off_that_site_A": 0.43, "guest_to_neighbours_A": {"Cu": [2.62, 2.63], "Al": [2.63, 2.85, 2.94, 2.94, 3.14, 3.18]}, "largest_move_of_the_host_A": 0.29, "guest_Bader_charge_e": -0.47, "change_in_work_function_eV": 0.1, "segregation_energy_eV": -0.27}, "change_in_work_of_separation_eV_per_guest": {"r²SCAN+rVV10": 0.01, "rev-vdW-DF2": -0.02, "RPBE+D4": 0.11}, "at_this_coverage": {"r²SCAN+rVV10": {"J_m2": 0.0, "percent_of_the_clean_work": 0.4}}, "agreement": "In RPBE+D4 it raises the work of this parting, which may not be the easiest. In r²SCAN+rVV10 and rev-vdW-DF2 the value is within 0.05 eV of zero. They span 0.13 eV, or 118% of the largest."}, "with_the_guest_on_the_face_of_the_other_material": "No form there counted, so there's no value, though that parting may be the easier one.", "notes_on_the_results": {"doubts": ["In RPBE+D4, on the faces, the program questioned a state or an energy (dispersion_reference_change)."]}}, "structure": {"about": "The lowest form at the interface, relaxed in r²SCAN+rVV10, in Å, from the guest outwards. The interface is normal to z.", "cell": [[5.99, 5.99, 0.0], [-11.981, 5.99, 0.0], [-0.42, -0.42, 19.72]], "atoms": "Ag 0.00 0.00 0.00; Cu -1.85 1.21 -1.40; Cu 1.22 -1.86 -1.38; Al 1.85 1.84 -0.45; Al -0.83 -0.84 -2.61; Al -0.87 -2.71 -0.38; Al -2.74 -0.84 -0.37; Al -0.77 3.10 -0.29; Al 3.15 -0.81 -0.30; C 0.61 0.56 3.16; C -0.78 0.96 3.16; C 1.02 -0.84 3.16; Al 2.13 0.22 -2.69; Al 0.24 2.12 -2.70; C -1.78 -0.04 3.17; C 0.01 -1.84 3.17; C -1.38 -1.44 3.18; C 1.62 1.56 3.16; C -1.18 2.35 3.15; C 2.41 -1.24 3.15; Cu -1.80 1.18 -3.81; Cu 1.19 -1.82 -3.80; Al -3.88 2.09 -0.36; Al 2.08 -3.91 -0.36; C 1.21 2.95 3.16; C -3.18 0.36 3.16; Cu 4.14 1.21 -1.31; C 3.01 1.16 3.16; C 0.42 -3.23 3.16; C -0.18 3.36 3.15; C 3.41 -0.24 3.15; C -2.38 -2.44 3.17; Al -2.75 -2.76 -2.59; Al -3.86 0.23 -2.64; Al 0.24 -3.88 -2.63; C -2.58 2.76 3.15; C 2.81 -2.63 3.15; Al -2.74 3.24 -2.62; Al 3.26 -2.76 -2.61; Al 0.23 0.21 -5.01; C -3.58 1.75 3.15; C 1.81 -3.64 3.15; C -4.18 -0.64 3.15; Cu -4.77 -1.87 -1.33; C -0.59 -4.23 3.15; C -3.77 -2.03 3.16; C 4.01 2.16 3.16; Al -2.60 4.99 -0.37; Al 5.03 -2.63 -0.36; Al -5.69 0.20 -0.34; Cu 4.19 1.19 -3.78; Al -2.76 -0.85 -5.00; Al -0.84 -2.78 -4.99; C 4.81 -0.64 3.15; Al 5.13 -0.85 -2.61; Al 2.16 2.15 -4.99; C -2.98 4.15 3.16; Al 3.24 -0.85 -5.00; Al -0.84 3.23 -5.01; C 4.21 -3.04 3.16; Al 6.19 0.27 -0.32; C -4.97 2.16 3.16; C 2.22 -5.03 3.16; C -1.98 5.15 3.16; Cu -4.79 -1.82 -3.79; C -5.57 -0.24 3.15; C 5.21 -2.03 3.16; Cu -4.79 4.19 -1.27; C 0.53 0.52 6.45; C -0.47 -0.48 6.47; Cu -1.80 1.19 -6.19; Cu 1.20 -1.81 -6.18; C 5.81 0.36 3.15; Al -3.84 2.14 -4.98; Al 2.16 -3.85 -4.98; Al -5.76 2.14 -2.57; C 0.13 1.91 6.47; C 1.92 0.11 6.47; C -1.86 -0.09 6.50; C -0.07 -1.88 6.50; C -5.98 1.16 3.16; C -1.26 2.32 6.47; C 2.34 -1.27 6.47; C -2.27 1.32 6.52; C 1.33 -2.28 6.52; C -4.37 4.56 3.16; C -2.87 -1.09 6.46; C -1.07 -2.88 6.46; C -5.38 3.55 3.16; C 1.13 2.91 6.52; C 2.92 1.12 6.52; C -2.46 -2.48 6.45; Al -6.82 -0.87 -2.61; Cu -4.81 4.17 -3.75; C 2.53 2.52 6.48; C -6.58 -1.24 3.15; Al -0.85 -0.86 -7.38; Cu 4.20 1.19 -6.18; Al -5.77 0.22 -4.98; C -1.67 3.71 6.45; C -3.67 1.72 6.47; C 3.73 -1.68 6.45; C 1.73 -3.68 6.47; Al -2.78 5.14 -4.96; Al 2.15 0.24 -7.36; Al 5.15 -2.80 -4.96; Al 0.26 2.14 -7.37; C -4.25 -0.67 6.47; C -0.66 -4.27 6.47; C 7.20 -0.04 3.16; C 4.33 0.71 6.53; Al 6.22 0.21 -4.97; Cu -7.78 1.18 -1.27; C -4.66 0.72 6.46; C 0.73 -4.68 6.46; Cu -4.79 -1.80 -6.18; C 4.73 -0.69 6.48; C -7.37 1.56 3.16; C -3.06 4.11 6.46; C -4.06 3.11 6.48; C 4.13 -3.07 6.46; C 3.12 -4.07 6.48; Al -3.85 0.24 -7.37; Al -2.74 -2.75 -7.36; Al 0.26 -3.86 -7.37; Al -2.76 3.23 -7.36; Al 3.24 -2.78 -7.36; Al 8.14 0.21 -2.57; C -5.26 -1.68 6.53; Cu -7.80 1.17 -3.75; Cu -1.79 1.20 -8.58; Cu 1.21 -1.80 -8.58; Cu -4.81 4.16 -6.16; C -6.06 1.12 6.46; C -8.37 0.56 3.16; C 6.12 -1.08 6.49; Al -0.86 5.12 -7.35; Al 5.13 -0.87 -7.35; Cu -2.18 0.81 8.77; Cu 0.83 -2.20 8.77; C -3.47 5.50 6.48; C -5.46 3.51 6.53; C -6.66 -1.28 6.48; C -6.47 2.50 6.48; Al -5.76 2.11 -7.35; C -7.05 0.11 6.49; Cu 0.81 3.80 8.77; Cu 3.81 0.80 8.77; C 7.12 -0.08 6.46; Cu 4.20 1.19 -8.58; Al 0.27 0.26 -9.70; Cu -4.78 -1.80 -8.58; Cu -7.80 1.17 -6.16; Al -2.73 -0.84 -9.70; Al -0.83 -2.74 -9.70; Al 2.18 2.16 -9.70; Al -0.83 3.25 -9.70; Al 3.26 -0.84 -9.70; Al -3.85 2.11 -9.69; Al 2.12 -3.87 -9.69; Cu -4.83 4.15 -8.56; C -8.46 0.52 6.53; Cu -5.30 3.67 8.78; Al 8.12 0.21 -7.35; Al -5.78 0.22 -9.70; Al -2.80 5.08 -9.69; Al 5.10 -2.81 -9.69; Al 6.23 0.20 -9.70; Cu -7.82 1.15 -8.56; Cu -8.29 0.68 8.78"}, "notes_on_the_results": {"doubts": ["In RPBE+D4, at the interface, the program questioned a state or an energy (dispersion_reference_change)."]}, "run_times": ["r²SCAN+rVV10 stresses of the perfect crystal, for its lattice, in the DFT code (6 atoms): 122 s on 16 vCPUs (AMD EPYC).", "relaxations with the learned potential PET-MAD, which propose the guest's sites, 3 runs (96 to 170 atoms): 30 to 810 s each on 16 vCPUs (AMD EPYC, Intel Xeon).", "r²SCAN+rVV10 relaxation, 17 runs (96 to 170 atoms): 74 to 2,348 s each on 8 vCPUs (AMD EPYC, AMD EPYC 9755, Intel Xeon, Intel Xeon 6975P-C).", "r²SCAN+rVV10 single point, with a search for lower electronic states, in the DFT code, 2 runs (96 atoms): 305 to 404 s each on 8 vCPUs (AMD EPYC, Intel Xeon).", "rev-vdW-DF2 stresses of the perfect crystal, for its lattice, in the DFT code (6 atoms): 88 s on 16 vCPUs (AMD EPYC).", "rev-vdW-DF2 single point, with a search for lower electronic states, in the DFT code, 2 runs (96 atoms): 165 to 381 s each on 8 vCPUs (AMD EPYC, Intel Xeon).", "RPBE+D4 stresses of the perfect crystal, for its lattice, in the DFT code (6 atoms): 64 s on 16 vCPUs (AMD EPYC).", "RPBE+D4 single point, with a search for lower electronic states, in the DFT code, 2 runs (96 atoms): 210 to 372 s each on 8 vCPUs (AMD EPYC, Intel Xeon).", "r²SCAN+rVV10 single point, with a search for lower electronic states, in the DFT code, 2 runs (170 atoms): 30 to 40 s each on one H200.", "r²SCAN+rVV10 single point, with a search for lower electronic states, in the DFT code, 8 runs (170 atoms): 34 to 58 s each on one H100.", "rev-vdW-DF2 single point, with a search for lower electronic states, in the DFT code, 2 runs (170 atoms): 28 to 30 s each on one H100.", "rev-vdW-DF2 single point, with a search for lower electronic states, in the DFT code, 2 runs (170 atoms): 19 to 22 s each on one H200.", "RPBE+D4 single point, with a search for lower electronic states, in the DFT code, 2 runs (170 atoms): 19 to 27 s each on one H100.", "RPBE+D4 single point, with a search for lower electronic states, in the DFT code, 2 runs (170 atoms): 18 to 20 s each on one H200."]}